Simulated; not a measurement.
{"formula": "Co2Ni3Cu", "space_group": "P4/mmm", "property": "Bader charges", "method": {"name": "r²SCAN, with Bader's analysis of the density", "program": "our DFT code", "known_error": "In our tests on over 100 crystals, our DFT code's and VASP's mean charges of an element differed by 0.01 e in the median, and by about 0.3 e at most, in perchlorates, where our DFT code's match a calculation with all the electrons."}, "notes": ["A Bader charge is not an oxidation state: in a salt it's usually smaller, and in an alloy it also counts how the atoms share the space.", "Our own script averages the atoms' charges, and gives any maximum of the density on a bond between two like atoms of a non-metal or metalloid to those atoms.", "Electrons between the atoms, as in an electride, count as an atom's unless the density has a maximum there.", "The remaining notes are on the crystal's structure and ground state.", "r²SCAN puts the magnetic metals Cr, Fe and Co too low in energy beside many of their compounds, so one that has been made can seem unstable, most of all where that element is among its competing phases.", "r²SCAN can give a metal moments that are too large, or that the real one lacks, and can choose the wrong order."], "structure": {"cell": {"a": 2.462, "c": 10.606}, "sites": [["Co", "2g", 0, 0, 0.1678], ["Ni", "1c", 0.5, 0.5, 0], ["Ni", "2h", 0.5, 0.5, 0.3295], ["Cu", "1b", 0, 0, 0.5]], "relaxed_in": "r²SCAN", "starting_structure": "a calculated one from the Alexandria database"}, "values": {"mean_charges_e": {"Co": 0.16, "Ni": -0.11, "Cu": 0.01}, "mean_basin_volumes_Å3": {"Co": 10.4, "Ni": 10.9, "Cu": 10.8}}, "ground_state": {"method": "r²SCAN", "program": "our DFT code", "energy_above_hull_meV_per_atom": 30, "magnetic_order": "ferromagnetic"}, "run_times": {"this_property": ["Our DFT code, r²SCAN single point with Bader charges (6 atoms, 1,568 k-points, spin-polarised): 81 s on 4 vCPUs (AMD EPYC)."]}}